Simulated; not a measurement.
{"formula": "Ta2PtCu", "space_group": "Pmm2", "property": "electric field gradients and quadrupole couplings", "method": {"name": "r²SCAN", "program": "dft", "known_error": "These runs use's own PAW data, which differ from the ground state's."}, "notes": ["The gradients are for atoms at rest. Vzz is the tensor's principal value of largest size. A coupling is the size of eQVzz/h, for the isotope's tabulated quadrupole moment Q (Stone, IAEA, INDC(NDS)-0833, 2021). A site's number counts its element's sites in the structure's order.", "Spin–orbit coupling is left out, which can move the gradients at and beside Ta and Pt. In our tests it moved some heavy elements' by next to nothing, and Bi's in Bi₂Se₃ by over half.", "We haven't compared a gradient at Pt with measurement, so the known error doesn't cover it."], "caution": "Some of these results are doubtful; see the notes after them.", "values": {"sites": {"Ta1": {"Vzz_1e21_V_per_m2": -4.05, "asymmetry": 0.99, "isotope": "181Ta", "quadrupole_coupling_size_MHz": 311, "highest_NQR_line_MHz": 59.6}, "Ta2": {"Vzz_1e21_V_per_m2": 5.93, "asymmetry": 0.52, "isotope": "181Ta", "quadrupole_coupling_size_MHz": 455, "highest_NQR_line_MHz": 94.7}, "Pt": {"Vzz_1e21_V_per_m2": -9.25, "asymmetry": 0.42, "Vzz_axis": "along c (towards a neighbouring Ta)"}, "Cu": {"Vzz_1e21_V_per_m2": -0.86, "asymmetry": 0.44, "isotope": "63Cu", "quadrupole_coupling_size_MHz": 4.56, "highest_NQR_line_MHz": 2.35}}}, "structure": {"cell": {"a": 3.141, "b": 3.421, "c": 5.887}, "sites": [["Ta", "1a", 0, 0, 0], ["Ta", "1d", 0.5, 0.5, 0.2945], ["Pt", "1a", 0, 0, 0.5371], ["Cu", "1d", 0.5, 0.5, 0.774]], "relaxed_in": "r²SCAN", "starting_structure": "a calculated one from the Alexandria database"}, "ground_state": {"method": "r²SCAN", "program": "dft", "energy_above_hull_meV_per_atom": 87, "magnetic_order": "none"}, "notes_on_the_results": {"notes": ["By Löwdin's projections in the DFT code, Pt's d orbitals hold 8.90 electrons, and dxy + dx²−y² − (dxz + dyz)/2 − dz² is +0.11, with z along the axis of Vzz. These counts move charge from anions to cations, so they compare only between sites with like neighbours, and to about 0.03 electron. A positive imbalance makes Vzz more positive, but uneven p orbitals, which aren't counted, often outweigh it.", "The gradient at Pt is what is left of large parts that cancel.", "At Ta1, Ta2 and Cu, a coarser mesh of k-points may change the gradient by up to a quarter, or by 0.04 × 10²¹ V/m² where it is small.", "Where the asymmetry is near 1, Vzz's sign and axis say little."]}, "run_times": {"this_property": ["r²SCAN single point with electric field gradients (4 atoms, 16,100 k-points): 97 s on 16 vCPUs (Intel Xeon).", "r²SCAN single point with electric field gradients on a coarser k-mesh as a check (4 atoms, 6,080 k-points): 3.0 min on 4 vCPUs (Intel Xeon).", "r²SCAN single point (4 atoms, 3,366 k-points): 77 s on 4 vCPUs (Intel Xeon).", "Together these used 43 vCPU-minutes."]}}